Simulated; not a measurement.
{"formula": "SrGaIrO5", "space_group": "C2/c", "property": "Mössbauer parameters", "of": {"nucleus": "193Ir"}, "method": {"name": "r²SCAN", "program": "dft", "known_error": "These runs use the DFT code's usual PAW data, as the ground state did."}, "notes": ["The hyperfine field rests on the calculated magnetic order, leaves out its orbital and dipolar parts, which can be as large, and isn't given as a value. It has hardly been tested at this nucleus, and may be several times off.", "Spin–orbit coupling is left out, which can move the gradients at and beside Ir. In our tests it moved some heavy elements' by next to nothing, and Bi's in Bi₂Se₃ by over half.", "The gradients are those of the magnetic state, whose order, uneven filling of the orbitals or slight distortion can give a site a gradient or an asymmetry that the structure's symmetry forbids.", "The gradient at Ir depends on how its open d shell is filled, which spin–orbit coupling, left out here, can change. In our tests on four salts of Fe with nearly degenerate d orbitals, the splittings were mostly 1.6 to 3 times too large.", "The remaining notes are on the crystal's structure and ground state.", "The magnetic orders were compared without spin–orbit coupling, which is strong on Ir, and can change which is lowest.", "r²SCAN can choose the wrong magnetic order, or give one to a crystal that really has none."], "caution": "The crystal's structure or ground state is in some doubt; see the notes after the results.", "values": {"sites": {"Ir": {"isomer_shift_mm_per_s": -0.19, "quadrupole_splitting_mm_per_s": 5.87, "Vzz_1e21_V_per_m2": 35.4, "asymmetry": 0.68, "Vzz_axis": "at 84° to its shortest bond (to O)", "contact_hyperfine_field_T": null}}}, "structure": {"cell": {"a": 6.779, "b": 9.277, "c": 7.281, "beta": 114.58}, "sites": [["Sr", "4e", 0, 0.3346, 0.25], ["Ga", "4e", 0, 0.6942, 0.25], ["Ir", "4a", 0, 0, 0], ["O", "4e", 0, 0.0705, 0.25], ["O", "8f", 0.0989, 0.2014, 0.5936], ["O", "8f", 0.2012, 0.4377, 0.9216]], "relaxed_in": "r²SCAN", "starting_structure": "a calculated one from the Alexandria database"}, "ground_state": {"method": "r²SCAN", "program": "dft", "energy_above_hull_meV_per_atom": 27, "magnetic_order": "antiferromagnetic"}, "notes_on_the_results": {"notes": ["The parameters are for atoms at rest. Velocities are for the γ ray of 73 keV. The splitting has the sign of eQVzz, for the ground level's tabulated quadrupole moment Q of +751 mb (Stone, IAEA, INDC(NDS)-0833, 2021).", "At Ir the calculation gives a contact hyperfine field of size 50.5 T.", "By Löwdin's projections in the DFT code, Ir's d orbitals hold 6.73 electrons, and dxy + dx²−y² − (dxz + dyz)/2 − dz² is +0.44, with z along the axis of Vzz. These counts move charge from anions to cations, so they compare only between sites with like neighbours, and to about 0.03 electron. A positive imbalance makes Vzz more positive, but uneven p orbitals, which aren't counted, often outweigh it.", "The isomer shift is against Ir metal, from the density at the nucleus by a straight line that is fitted to the measured shifts of 7 sites. So few sites make the known error itself unsure, and five of them are complex ions, which we calculated in salts of our own choice.", "The remaining notes are on the crystal's structure and ground state.", "Against the structure on which the magnetic orders were first compared, the lowest one's relaxation shifts atoms by up to 0.10 Å.", "Without a U, the gap in r²SCAN of a compound with moments on an open d shell can be several times too narrow.", "By the formula's charges, its Ir has four 5d electrons, and in an octahedron spin–orbit coupling usually leaves such an ion with no moment (J = 0). So the real crystal may well have no moments on Ir, and no order of them. In our tests K₂OsBr₆ and Ba₂YIrO₆ kept their moments even with the coupling, though both are really non-magnetic (Warzanowski et al., doi:10.1103/PhysRevB.108.125120, 2023; and Hammerath et al., arXiv:1707.06027, 2017).", "We don't give the band gap with spin–orbit coupling, which is in doubt."]}, "run_times": {"this_property": ["r²SCAN single point with electric field gradients (32 atoms, 96 k-points, spin-polarised): 1.7 min on 16 vCPUs (Intel Xeon).", "r²SCAN single point (32 atoms, 96 k-points, spin-polarised): 83 s on 16 vCPUs (AMD EPYC).", "Together these used 49 vCPU-minutes."]}}